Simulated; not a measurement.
{"formula": "Ti2RhIr5", "space_group": "Amm2", "property": "optical response and colour of a metal", "method": {"name": "r²SCAN", "program": "dft", "known_error": "In our tests on 21 metals, its reflectance near 633 nm missed the measured one by 4 percentage points in the median, but by 19 to 28 in copper, TiN and AuAl₂, and in an earlier test by 38 in VN."}, "notes": ["The spectrum is that of independent particles, without local fields or spin–orbit coupling. The free electrons' damping isn't calculated, but taken as 0.1 eV. The transitions between bands are smeared by 0.1 eV, and their lifetimes, which would smooth peaks and dips, are left out.", "A reflectance is a flat surface's at normal incidence, and the colour is that of its mirror reflection in daylight. They and ε are means over polarisations. The film is free-standing and has that mean ε, and the sunlight is AM1.5G. The sphere is far smaller than the wavelength, and a value for a range is a mean over photon energy.", "The lowest plasmon is taken as the first energy at which ε₁ rises through zero with an ε₂ under 2, or under 5 if that zero is sharp."], "caution": "The crystal's structure or ground state is in some doubt; see the notes after the results.", "structure": {"cell": {"a": 4.387, "b": 5.49, "c": 9.481}, "sites": [["Ti", "2a", 0, 0, 0], ["Ti", "2b", 0.5, 0, 0.3314], ["Rh", "2a", 0, 0, 0.4991], ["Ir", "2b", 0.5, 0, 0.8321], ["Ir", "4d", 0, 0.249, 0.7476], ["Ir", "4e", 0.5, 0.2479, 0.5825]], "relaxed_in": "r²SCAN", "starting_structure": "a calculated one from the Open Quantum Materials Database"}, "values": {"unscreened_plasma_energy_of_free_electrons_eV": 4.59, "least_unscreened_plasma_energy_over_polarisations_eV": 4.47, "polarisation_of_plasmon_and_onset": "none, as they are those of the mean ε", "lowest_plasmon_eV": null, "interband_onset_eV": null, "reflectance_percent": {"450 nm": 66, "550 nm": 61, "633 nm": 58, "650 nm": 58}, "permittivity_at_633_nm": {"ε1": 16, "ε2": 34}, "interband_ε2": {"0.5 eV": 83, "0.75 eV": 49, "1 eV": 29, "1.25 eV": 26, "1.5 eV": 32, "2 eV": 34, "3 eV": 35, "5 eV": 10}, "colour_CIELAB": {"L*": 82, "a*": 0, "b*": -4, "C*": 4}, "sunlight_absorbed_by_an_opaque_piece_percent": 38, "daylight_through_a_10_nm_film_percent": 10, "width_of_hyperbolic_range_eV": 0.0, "absorption_of_a_small_sphere_in_water_um2_per_um3": {"400 to 700 nm": 6.0, "700 to 1350 nm": 3.4}, "mean_interband_ε2_from_800_to_2500_nm": 40}, "ground_state": {"method": "r²SCAN", "program": "dft", "energy_above_hull_meV_per_atom": 48, "magnetic_order": "none"}, "notes_on_the_results": {"notes": ["The free electrons' plasma energy is 4.59 eV (4.6 along a, 4.7 along b and 4.5 along c). The mean ε₁ first rises through zero at 1.06 eV, but with an ε₂ of 29 that is too damped to count as a plasmon. The mean ε has no plasmon up to 24 eV.", "Up to 8 eV, the mean ε₂ of the transitions between bands has a local peak of 44 at 2.7 eV. It is already over 1 at 0.3 eV, the lowest energy that is looked at, so no onset is given.", "Between 0.5 and 5 eV, a small sphere of it in water absorbs with its most prominent peak at 1.20 eV, where its cross-section for each volume is 3.8 μm² per μm³ and ε is −2.0 + 25i for the polarisation that absorbs most. By 5 eV that cross-section has risen further, to 37. The sphere's plasmon needs ε₁ near −3.5 and a small ε₂.", "From 0.94 eV to 1.21 eV, ε₁ is negative for one polarisation and positive for another, and that is the widest of several such stretches. But to count as hyperbolic it has to be larger in size than ε₂ in both, and no such range is 0.05 eV wide. Within that stretch it comes nearest at 1.10 eV, where ε is −12 + 29i along a, 9.6 + 27i along b and 11 + 27i along c.", "The remaining notes are on the crystal's structure and ground state.", "Another structure of this formula, one from Alexandria in space group Pbam, lies 48 meV per atom below the crystal."]}, "run_times": {"this_property": ["r²SCAN single point with independent-particle optics (8 atoms, 480 k-points, 120-point k-mesh for the optics, 141 bands, k·p interpolation between the k-points): 2.7 min on 4 vCPUs (Intel Xeon)."]}}